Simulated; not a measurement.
{"formula": "Li2WO3(TeO3)", "space_group": "P2_1/c", "property": "an insulator's gap by GW with its levels iterated, and r²SCAN's screening held", "method": {"name": "evGW₀, starting from the crystal as relaxed in r²SCAN", "program": "VASP 6.6.1; our DFT code", "as_run": ["evGW₀, by VASP on top of our DFT code's G₀W₀, on the structure that r²SCAN relaxed in our DFT code, without spin–orbit coupling or phonons. The levels in G are iterated, while the orbitals and the screening stay r²SCAN's."], "by_quantity": ["band gap, least direct gap: evGW₀"], "in_general": "The quasiparticle levels are put back into the Green's function until they reproduce themselves, while the orbitals and the screening stay r²SCAN's. That suits s and p semiconductors, and fails where r²SCAN's bands are poor. Spin–orbit coupling and phonons are left out. On nine simple solids it missed measured gaps, with phonons' effect removed, by 0.1 eV on average and 0.4 at worst. Our DFT code calculates the first step and VASP the further cycles. Our own scripts extrapolate the first step in plane waves and k-points, add the cycles' change, and interpolate onto denser bands."}, "notes": ["evGW₀, by VASP on top of our DFT code's G₀W₀, on the structure that r²SCAN relaxed in our DFT code, without spin–orbit coupling or phonons. The levels in G are iterated, while the orbitals and the screening stay r²SCAN's."], "structure": {"cell": {"a": 5.39, "b": 12.977, "c": 8.507, "beta": 124.83}, "sites": [["Li", "4e", 0.0423, 0.0674, 0.2391], ["Li", "4e", 0.262, 0.1449, 0.0192], ["W", "4e", 0.4756, 0.0926, 0.7567], ["Te", "4e", 0.1805, 0.7041, 0.932], ["O", "4e", 0.1582, 0.0564, 0.7629], ["O", "4e", 0.1928, 0.6924, 0.7092], ["O", "4e", 0.2214, 0.2486, 0.6917], ["O", "4e", 0.3058, 0.0211, 0.1622], ["O", "4e", 0.314, 0.0928, 0.5087], ["O", "4e", 0.3299, 0.6569, 0.4678]], "relaxed_in": "r²SCAN", "starting_structure": "a measured one from the Crystallography Open Database"}, "values": {"band_gap_by_evGW₀_in_eV": 6.08, "least_direct_gap_by_evGW₀_in_eV": 6.08}, "notes_on_the_results": {"notes": ["Band gap by evGW₀: 6.08 eV, direct, at Γ. Other k-points, in another valley or along a flat band, lie so near an edge in energy that whether the gap is direct is too close to tell. Taken at face value, the conduction band is about as high at the zone-boundary point k = (0, 0.5, 0.5) as at Γ. Here k is in the reciprocal axes of the conventional cell.", "Between the two edge states r²SCAN gives a gap of 4.04 eV, one step of GW from it gives 5.80 and evGW₀ gives 6.08.", "One step keeps only the share Z of the correction, 0.78 at the top and 0.80 at the bottom, and iterating the levels restores part of the rest.", "Convergence: the first step is our DFT code's, extrapolated in its k-mesh and basis, with a remainder that is fitted to higher cutoffs in small cells. What the cycles add to it is VASP's, on 4 k-points with the screening cut off at 100 eV. The numerical error is about ±0.09 eV, its largest part from the first step's extrapolations.", "Spin–orbit coupling narrows r²SCAN's gap by 0.11 eV, which isn't included."], "on_the_method": {"caveats": ["The numerical error is about ±0.09 eV, its largest part from the first step's extrapolations."], "uncertainty_of_the_calculation": {"band gap": "0.09 eV"}}}, "run_times": {"this_calculation": ["Our DFT code, G₀W₀@r²SCAN quasiparticle energies with their ground state, 3 runs (40 atoms): from 60 s (12 k-points, 1,253 bands, 100 eV screening cutoff) to 2.7 min (2 k-points, 2,523 bands, 165 eV screening cutoff) on 16 vCPUs, summing to 5.5 min.", "Our DFT code, G₀W₀@r²SCAN quasiparticle energies with their ground state, 2 runs (40 atoms, 2 k-points): 58 s (1,253 bands, 100 eV screening cutoff) and 78 s (1,365 bands, 105 eV screening cutoff) on 4 vCPUs.", "Our DFT code, G₀W₀@r²SCAN quasiparticle energies with their ground state (40 atoms, 2 k-points, 4,822 bands, 260 eV screening cutoff): 3.3 min on 60 vCPUs (AMD EPYC).", "Our DFT code, r²SCAN single point with band energies (40 atoms, 20 k-points, bands at 6 k-points): 18 s on 16 vCPUs (Intel Xeon).", "Our DFT code, r²SCAN single point with band energies, 2 runs (40 atoms, 20 k-points): 20 s (bands at 1 k-point) and 24 s (bands at 2 k-points) on 4 vCPUs.", "Our DFT code, r²SCAN+SOC single point with band energies (40 atoms, 20 k-points, with a search for the band edges over many further k-points): 52 s on 16 vCPUs (AMD EPYC)."]}}